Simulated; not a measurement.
{"formula": "Rb2Ag2PuSe4", "space_group": "C2/m", "property": "Bader charges", "method": {"name": "r²SCAN+rVV10, with Bader's analysis of the density", "program": "our DFT code", "known_error": "In our tests on over 100 crystals, our DFT code's and VASP's mean charges of an element differed by 0.01 e in the median, and by about 0.3 e at most, in perchlorates, where our DFT code's match a calculation with all the electrons."}, "notes": ["Sites are numbered by element in the order of the structure's list, and are given only where an element's atoms differ by 0.05 e or more.", "A Bader charge is not an oxidation state: in a salt it's usually smaller, and in an alloy it also counts how the atoms share the space.", "Our own script averages the atoms' charges, and gives any maximum of the density on a bond between two like atoms of a non-metal or metalloid to those atoms.", "The values leave out spin–orbit coupling.", "The remaining notes are on the crystal's structure and ground state.", "A partly filled 5f shell has several states in r²SCAN, and a calculation can end in one that is up to 0.1 eV per atom above the lowest, with another gap and another ranking of the magnetic orders.", "r²SCAN puts the filled 5f levels of plutonium too high and the empty ones too low, so the real gap may be much wider than r²SCAN's.", "r²SCAN+rVV10 can choose the wrong magnetic order, or give one to a crystal that really has none."], "caution": "The crystal's structure or ground state is in some doubt; see the notes after the results.", "values": {"mean_charges_e": {"Rb": 0.79, "Ag": 0.22, "Pu": 1.8, "Se": -0.96}, "charges_of_unlike_sites_e": {"Se1": -0.88, "Se2": -1.04}, "mean_basin_volumes_Å3": {"Rb": 27.6, "Ag": 20.2, "Pu": 20.1, "Se": 33.4}}, "structure": {"cell": {"a": 15.429, "b": 4.254, "c": 8.068, "beta": 109.7}, "sites": [["Rb", "4i", 0.1341, 0, 0.5703], ["Ag", "4i", 0.3182, 0, 0.0178], ["Pu", "2a", 0, 0, 0], ["Se", "4i", 0.1922, 0, 0.1922], ["Se", "4i", 0.4891, 0, 0.2332]], "relaxed_in": "r²SCAN+rVV10", "starting_structure": "a calculated one from the Alexandria database"}, "ground_state": {"method": "r²SCAN+rVV10", "program": "our DFT code", "energy_above_hull_meV_per_atom": 0, "magnetic_order": "antiferromagnetic"}, "notes_on_the_results": {"notes": ["The remaining notes are on the crystal's structure and ground state.", "The ground state's moments on plutonium are the spins alone, without the orbital moments that spin–orbit coupling brings. The real moments on plutonium, and their order, may be quite different, or they may vanish.", "The ground state's band edges weren't searched for again with spin–orbit coupling, so its gap with that may be too wide."]}, "run_times": {"this_property": ["Our DFT code, r²SCAN+rVV10 single point with Bader charges (18 atoms, 80 k-points, spin-polarised): 73 s on 16 vCPUs (AMD EPYC)."]}}